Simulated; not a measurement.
{"formula": "AuSnBi2", "space_group": "P4/nmm", "property": "relaxed structure and formation energy", "method": {"name": "r²SCAN+rVV10", "program": "dft", "known_error": "On layered crystals in our tests, it missed measured formation enthalpies by 0.08 eV per atom and volumes by 1.9% on average. Its competing phases and elements may have used any of our builds. Put on one zero, their energies agreed within 0.13 meV per atom in nine of ten, but about one magnetic run in fifty ended in another state."}, "notes": ["The values with spin–orbit coupling rest on a further run, with no atom moved. All the others leave it out.", "The hull is built from a list of measured and predicted phases of these elements, in the same method. Most of those were relaxed by a learned potential and then loosely by DFT, which in a few left the potential's cell as it was.", "In our tests the cohesive energies of 22 transition metals missed by 0.4 eV per atom on average, and a compound carries its elements' errors in proportion.", "Without spin–orbit coupling, which lowers free atoms of Tl, Pb, Bi and Po, the cohesive energy is too high.", "The states at the Fermi level are averaged over about 0.1 eV.", "A label such as Bi1 counts that element's sites, in the structure's order.", "The formation energy is relative to fcc Au, grey Sn and rhombohedral Bi.", "Our list of phases has no other structure of this formula, so none was compared."], "structure": {"origin_choice": 2, "cell": {"a": 3.983, "c": 14.395}, "sites": [["Au", "2c", 0.25, 0.25, 0.1089], ["Sn", "2c", 0.25, 0.25, 0.916], ["Bi", "2c", 0.25, 0.25, 0.3056], ["Bi", "2c", 0.25, 0.25, 0.5951]], "relaxed_in": "r²SCAN+rVV10", "before_relaxation": {"source": "a calculated one from the Alexandria database", "space_group": "Pmmn", "origin_choice": 2, "cell": {"a": 3.942, "b": 4.097, "c": 14.641}, "sites": [["Au", "2a", 0.25, 0.25, 0.1123], ["Sn", "2a", 0.25, 0.25, 0.9181], ["Bi", "2a", 0.25, 0.25, 0.3094], ["Bi", "2a", 0.25, 0.25, 0.583]]}}, "values": {"formation_energy_eV_per_atom": 0.037, "energy_above_hull_meV_per_atom": 104, "cohesive_energy_eV_per_atom": 3.06, "band_gap_eV": 0.0, "states_at_fermi_level_per_eV_per_atom": 0.45, "unenhanced_sommerfeld_coefficient_mJ_per_K2_per_mol_of_atoms": 1.06, "density_g_per_cm3": 10.67, "volume_Å3_per_atom": 28.54, "magnetic_order": "none", "formation_energy_with_spin_orbit_eV_per_atom": 0.037, "band_gap_with_spin_orbit_eV": 0.0, "states_at_fermi_level_with_spin_orbit_per_eV_per_atom": 0.5, "dimensions_of_bonding": 2, "is_polar": false, "nearest_neighbours_Å": {"Au–Sn": 2.78, "Au–Bi": 2.83, "Bi–Bi": 3.16}, "neighbours": {"Au": "5 Sn (1 at 2.78 and 4 at 2.84 Å) and 1 Bi at 2.83 Å", "Sn": "5 Au (1 at 2.78 and 4 at 2.84 Å) [square pyramid]", "Bi1": "1 Au at 2.83 Å and 4 Bi at 3.16 Å", "Bi2": "4 Bi at 3.16 Å"}, "shortest_distances_of_other_pairs_Å": {"Sn–Sn": 3.71, "Au–Au": 3.98}, "lowest_mixture_of_other_formulas": [{"formula": "AuSn", "space_group": "P6_3/mmc", "share_of_atoms": 0.5, "formation_energy_eV_per_atom": -0.135, "structure_is_from": "the Materials Project"}, {"formula": "Bi", "share_of_atoms": 0.5}], "energy_above_that_mixture_meV_per_atom": 104}, "notes_on_the_results": {"notes": ["DFT reaches this structure both by itself and after a learned potential has taken the relaxation's first steps. No distortion of lower symmetry was looked for, except any that an order of spins or orbitals brings, so the crystal may be unstable against one.", "The crystal's relaxation began in space group Pmmn with 8 atoms in the primitive cell, and ended within 0.03 Å of the higher symmetry of space group P4/nmm.", "The strongest bonds, judged by their lengths, form layers, and the shortest contact between those is Bi–Bi at 3.93 Å.", "No lower state came from starting with parallel or opposed spins."]}, "run_times": {"relaxation_and_ground_state": ["The learned potential PET-MAD, first guess at the structure, which DFT may not use (8 atoms): 11 s on 4 vCPUs (AMD EPYC).", "r²SCAN+rVV10 single point, 8 runs (8 atoms): from 12 s (140 k-points, light settings) to 34 s (140 k-points, spin-polarised, light settings) on 4 vCPUs (Intel Xeon), summing to 2.5 min.", "r²SCAN+rVV10 single point, 3 runs (16 atoms, spin-polarised, light settings): from 11 s (70 k-points) to 17 s (80 k-points) on 16 vCPUs, summing to 44 s.", "r²SCAN+rVV10 relaxation, 2 runs (8 atoms): 12 s (168 k-points, 8 steps) and 40 s (420 k-points, 7 steps) on 16 vCPUs.", "r²SCAN+rVV10 relaxation, 2 runs (8 atoms, 64 k-points): 17 s (3 steps) and 31 s (5 steps) on 4 vCPUs (Intel Xeon).", "r²SCAN+rVV10 single point with band energies (8 atoms, 196 k-points, bands at 190 k-points): 10 s on 16 vCPUs (AMD EPYC).", "r²SCAN+rVV10 single point with density of states (8 atoms, 96 k-points, 768-point k-mesh for the density of states): 8 s on 16 vCPUs (AMD EPYC).", "r²SCAN+rVV10+SOC single point with density of states (8 atoms, 96 k-points, 768-point k-mesh for the density of states): 93 s on 16 vCPUs (Intel Xeon).", "Together these used 69 vCPU-minutes."]}}